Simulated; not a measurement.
{"formula": "Y5GaBi2", "space_group": "Pbam", "property": "magnetic ground state among collinear orders", "method": {"name": "r²SCAN+rVV10", "program": "dft", "known_error": "On metals with no moment on V to Ni or in an f shell in our tests, it told rightly whether a magnet has a net moment or is an antiferromagnet in 4 of 7, gave moments to 7 of 18 that have no magnetic order, and made weak magnets' moments several times too large. Its competing phases and elements may have used any of our builds. Put on one zero, their energies agreed within 0.13 meV per atom in nine of ten, but about one magnetic run in fifty ended in another state."}, "notes": ["The moments are spins alone, and a site's is that within a sphere whose radius is about 0.4 of its atom's shortest bond.", "A label such as Y1 counts that element's sites, in the structure's order.", "The values with spin–orbit coupling rest on a further run, with no atom moved and the spins started along c. All the others leave it out.", "r²SCAN+rVV10 can give a metal moments that are too large, or that the real one lacks, and can choose the wrong order."], "caution": "Some of these results are doubtful; see the notes after them.", "structure": {"cell": {"a": 8.079, "b": 12.178, "c": 4.622}, "sites": [["Y", "2a", 0, 0, 0], ["Y", "4g", 0.1508, 0.2911, 0], ["Y", "4h", 0.1911, 0.5662, 0.5], ["Ga", "2c", 0, 0.5, 0], ["Bi", "4h", 0.0733, 0.827, 0.5]], "relaxed_in": "r²SCAN+rVV10", "starting_structure": "a calculated one from the Alexandria database"}, "values": {"magnetic_order": "ferromagnetic", "kind_of_order_is_decided_in_this_method": true, "net_moment_μB_per_formula_unit": 3.02, "magnetisation_T": 0.15, "site_moments_μB": {"Y1": 0.45, "Y2": 0.17, "Y3": 0.22, "Ga": -0.09, "Bi": -0.04}, "spin_polarisation_at_fermi_level_percent": -1, "with_spin_orbit": {"sizes_of_spin_moments_μB": {"Y": {"from": 0.16, "to": 0.42}}, "net_spin_moment_μB_per_formula_unit": 2.79}, "without_it_on_the_same_k_points": {"sizes_of_spin_moments_μB": {"Y": {"from": 0.16, "to": 0.42}}, "net_spin_moment_μB_per_formula_unit": 2.78}, "list_of_orders": [{"order": "parallel spins", "energy_meV_per_magnetic_atom": 0}, {"order": "spins opposed in none of the Y1–Y1 pairs at 4.62 Å and all at 7.31 Å (0.3 μB on only 1/5 of the Y)", "energy_meV_per_magnetic_atom": 96}, {"order": "spins opposed in all of the Y1–Y1 pairs at 4.62 Å and all at 7.31 Å (0.2 μB on only 1/5 of the Y)", "energy_meV_per_magnetic_atom": 110}, {"order": "no moments", "energy_meV_per_magnetic_atom": 114}]}, "ground_state": {"method": "r²SCAN+rVV10", "program": "dft", "energy_above_hull_meV_per_atom": 44}, "notes_on_the_results": {"notes": ["By their coarse meshes of k-points, the list's energies can be several meV off.", "The polarisation is averaged over about 0.1 eV, and is negative since it favours the minority spin.", "The crystal lies 44 meV per atom above another structure of this formula, one built by analogy with a form of Ce₅GeBi₂, in space group Pnma.", "This is the lowest state found from 26 collinear starts. The list's distances and energies, per magnetic atom, are from rougher runs with fewer k-points, on the structure relaxed from parallel spins. With the two compared states relaxed and with the full k-points, the best other state lies 82 meV per magnetic atom higher. Most of the moment lies outside the spheres of the atoms that count as magnetic, so these energies aren't couplings between those atoms' spins. The atoms that count as magnetic here are 1/5 of the Y."]}}